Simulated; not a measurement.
{"material": "amorphous SiO₂/largely crystalline HfO₂ with an oxide layer of 50% In and 50% Li, at 3.6×10¹⁴ cations/cm²", "family": "thinner and thicker dipole layers between amorphous silica and largely crystalline hafnia", "design": {"dopant": "Li", "codopant": "In", "share": 50, "cations": 4}, "added_cations_1e14_per_cm2": {"In": 1.81, "Li": 1.81}, "method": "Learned potentials made this structure. NEP89 quenched the two films, and PET-MAD relaxed them, and then, with every mass set to 25 u, melted the middle of the stack at 5000 K, held it at 3200 K for 4.5 ps, cooled it to 1400 K in 9 ps and then to 100 K, and relaxed it. r²SCAN at 500 eV (PAW, Γ point, dipole correction) then relaxed it for up to 12 steps, towards 0.12 eV/Å. Atoms tagged 0 stayed where the potentials put them, and those tagged 2 moved as one body. The undoped stacks' and crystalline oxides' values were calculated beforehand in the DFT code, with the same PAW files. A threshold shift is the vacuum step of a blank, which is the same stack with a layer of HfO₂, less this stack's. The blank's layer has as many cations as this one. What HSE06 adds to the blank is taken from a blank with eight. No cell was tested for whether bonds still join the silica to the hafnia.", "check_against_measurements": "At this dose the method failed its check. With La, Al and Y, mean shifts from the blank were 0.165 V off, where predicting no shift gives 0.166, though the three came out in the measured order. From the stack with no layer, which wasn't the check's zero, they were 0.05 V off. The measured values were interpolated or scaled from other doses, and the other elements and quantities are unchecked at this one. No measured shift was compared for In. No measured shift was compared for Li.", "limits": "There is no silicon channel, gate metal or fixed charge, and the layer was put at the interface by hand. The potentials have no explicit long-range electrostatics. PET-MAD's energies favour large dipoles more than r²SCAN's do, so it probably exaggerates differences between layers. The slab's free faces can set its gap. The melt's height is fixed by an assumed volume for each oxide, which the added thickness mostly repeats.", "note": "This is one small glass. Its step scatters from glass to glass by 0.6 to 1.2 V, depending on the layer, so only the mean of many is a prediction. A state's shares are as the DFT code divides it among the atoms, and another division would give other shares.", "zero_of_the_shifts": "The blank only adds HfO₂ to HfO₂, which should shift nothing, yet its vacuum step lies 0.21 ± 0.05 V from that of the stack with no layer, for an unknown cause. So the zero of these shifts is unsure by about that much, and those from the blank were mostly more negative than the measured ones.", "threshold_shift_of_all_cells_V": {"mean": -0.477, "standard_error": 0.083, "cells": 128, "mean_from_the_stack_with_no_layer": -0.264}, "r2SCAN": {"vacuum_step_hafnia_less_silica_eV": -0.029, "slab_gap_eV": 3.711, "highest_filled_state_shares": {"O": 0.96, "Si": 0.0, "Hf": 0.04, "Li": 0.0, "In": 0.0}, "lowest_empty_state_shares": {"O": 0.61, "Si": 0.12, "Hf": 0.14, "Li": 0.02, "In": 0.11}, "threshold_shift_V": -1.865, "largest_force_left_eV_per_angstrom": 0.1, "dopants": {"In": {"effective_coordination_number": 4.41, "oxygen_bond_angstrom": 2.079, "share_of_its_oxygens_on_Si": 0.56, "share_of_its_oxygens_on_Hf": 0.67}, "Li": {"effective_coordination_number": 2.64, "oxygen_bond_angstrom": 1.936, "share_of_its_oxygens_on_Si": 0.67, "share_of_its_oxygens_on_Hf": 0.67}}, "Si_O_Si_bridges": 40, "oxygens_on_one_Si": 16, "O_O_bonds": 0}, "structure_from_the_learned_potentials": {"cell_angstrom": [10.5, 10.5, 27.0], "elements": "O O O Si O Si O Si O O O Si Si O Si O Si O O Si O O O Si Si O O O Si Si O Si O Si O Si O Si O Si O O Si O Si O O O O Si O O O O O O O O O O Si O Si O Si O O O O O Si O O O O O Hf O Hf Hf Hf Hf O O O O Hf O O Hf O O Hf O O Hf O O Hf O O O Hf O O O O Hf O Hf Hf O O O Hf O Hf O Hf O Hf O O Hf O O O O O O O O O O Hf Hf O Hf O Hf O O Hf O Li In O O Li O In O", "tags": "00010110010111000001011011011100011010101001101101001010110000110101000111112111221121212222221222112111212122122211121211122221211211212212211211111111", "positions_angstrom": [[5.747, 2.725, 7.556], [1.735, 3.892, 5.588], [0.318, 4.396, 7.734], [6.189, 3.058, 9.063], [6.294, 5.914, 7.416], [6.421, 0.08, 10.44], [4.943, 3.804, 9.815], [0.259, 4.372, 6.107], [9.318, 0.576, 5.326], [6.179, 5.264, 13.185], [5.131, 6.697, 5.32], [0.183, 8.216, 11.619], [0.942, 4.917, 9.145], [3.488, 3.62, 12.074], [8.843, 1.992, 5.986], [10.344, 5.91, 5.704], [7.461, 5.685, 8.518], [9.013, 8.357, 5.966], [1.593, 8.544, 7.69], [8.963, 5.817, 10.975], [6.5, 4.325, 5.365], [7.692, 6.286, 10.026], [1.508, 7.962, 12.425], [5.953, 2.95, 5.967], [1.69, 7.918, 9.153], [8.506, 4.695, 12.043], [3.918, 0.04, 8.553], [2.142, 4.008, 9.822], [8.715, 0.573, 16.867], [4.268, 8.992, 8.871], [9.634, 3.344, 5.496], [9.035, 6.769, 6.168], [1.346, 0.962, 8.358], [3.591, 4.34, 10.606], [6.44, 1.582, 9.77], [6.416, 5.857, 5.787], [0.441, 8.411, 10.026], [2.049, 9.017, 6.207], [7.938, 10.008, 10.469], [10.226, 0.905, 8.389], [10.198, 5.117, 10.173], [4.352, 7.884, 7.659], [3.193, 3.701, 6.316], [1.653, 6.342, 8.916], [7.511, 4.308, 13.237], [0.735, 9.336, 5.35], [3.089, 8.436, 9.84], [5.908, 0.083, 11.973], [9.304, 1.963, 7.555], [4.395, 9.067, 14.63], [8.743, 6.346, 7.74], [9.842, 10.011, 7.662], [3.667, 5.916, 10.93], [4.4, 3.028, 5.403], [10.128, 9.712, 12.076], [3.531, 5.275, 6.797], [6.645, 2.929, 12.983], [6.612, 1.86, 15.597], [7.236, 1.981, 5.651], [2.794, 10.474, 6.315], [9.833, 9.723, 6.062], [7.792, 6.409, 5.212], [9.139, 0.275, 11.232], [8.622, 1.002, 12.602], [3.943, 6.858, 6.423], [9.898, 1.03, 10.007], [7.516, 4.09, 8.835], [9.489, 7.131, 11.766], [2.828, 7.73, 5.61], [3.059, 2.506, 7.438], [2.815, 0.906, 7.668], [8.199, 4.184, 14.681], [9.282, 7.983, 17.952], [3.063, 3.349, 15.19], [3.711, 5.628, 14.255], [8.844, 2.215, 17.319], [0.468, 5.565, 21.357], [7.406, 10.297, 17.37], [10.363, 0.274, 14.106], [0.557, 2.115, 17.383], [2.219, 8.23, 20.252], [7.467, 5.566, 21.357], [0.175, 9.15, 15.093], [1.294, 1.468, 13.266], [7.469, 6.818, 19.774], [4.623, 1.741, 13.778], [9.218, 8.229, 20.255], [4.204, 8.007, 15.868], [7.466, 4.094, 19.969], [5.715, 2.978, 20.259], [0.467, 9.344, 19.97], [9.216, 4.418, 21.784], [7.469, 0.314, 21.363], [7.466, 1.567, 19.782], [0.439, 3.808, 16.378], [0.468, 0.313, 21.364], [5.722, 9.666, 21.785], [2.218, 4.416, 21.787], [1.658, 5.048, 15.462], [3.328, 5.324, 17.103], [7.47, 9.347, 19.966], [5.638, 7.838, 18.121], [7.406, 3.662, 16.439], [1.133, 6.798, 16.175], [5.712, 1.61, 21.736], [3.044, 9.865, 14.388], [2.216, 6.858, 21.725], [0.449, 8.479, 16.946], [5.717, 6.861, 21.727], [3.966, 5.566, 21.355], [5.717, 0.765, 16.905], [3.964, 4.093, 19.967], [9.216, 9.665, 21.788], [9.219, 1.608, 21.736], [6.615, 1.015, 13.677], [7.72, 5.208, 17.517], [3.747, 7.191, 17.642], [2.215, 1.606, 21.738], [4.676, 3.779, 13.75], [5.715, 4.42, 21.781], [2.793, 1.301, 14.623], [5.752, 2.701, 17.897], [1.068, 1.156, 15.746], [2.215, 2.975, 20.262], [0.467, 6.817, 19.772], [3.968, 6.818, 19.772], [2.22, 9.664, 21.782], [8.718, 0.621, 15.201], [9.22, 6.859, 21.729], [10.116, 0.048, 17.472], [2.223, 8.388, 18.068], [0.467, 1.566, 19.78], [5.526, 4.251, 15.711], [3.837, 1.3, 16.532], [9.216, 2.978, 20.261], [3.966, 3.37, 17.106], [3.964, 1.567, 19.78], [5.72, 8.23, 20.253], [1.211, 4.996, 13.541], [3.97, 0.313, 21.363], [3.972, 9.346, 19.969], [2.271, 2.857, 18.124], [7.507, 7.143, 17.562], [0.468, 4.093, 19.97], [5.044, 8.652, 11.694], [5.57, 6.556, 14.71], [5.634, 10.098, 15.033], [7.136, 7.286, 15.678], [1.427, 3.306, 12.62], [5.614, 9.271, 9.766], [2.602, 6.307, 12.652], [4.826, 8.112, 13.395]]}, "structure_after_r2SCAN": {"cell_angstrom": [10.5, 10.5, 27.0], "elements": "O O O Si O Si O Si O O O Si Si O Si O Si O O Si O O O Si Si O O O Si Si O Si O Si O Si O Si O Si O O Si O Si O O O O Si O O O O O O O O O O Si O Si O Si O O O O O Si O O O O O Hf O Hf Hf Hf Hf O O O O Hf O O Hf O O Hf O O Hf O O Hf O O O Hf O O O O Hf O Hf Hf O O O Hf O Hf O Hf O Hf O O Hf O O O O O O O O O O Hf Hf O Hf O Hf O O Hf O Li In O O Li O In O", "tags": "00010110010111000001011011011100011010101001101101001010110000110101000111112111221121212222221222112111212122122211121211122221211211212212211211111111", "positions_angstrom": [[5.747, 2.725, 7.556], [1.735, 3.892, 5.588], [0.318, 4.396, 7.734], [6.192, 3.06, 9.06], [6.294, 5.914, 7.416], [6.425, 0.068, 10.394], [4.933, 3.805, 9.763], [0.259, 4.372, 6.107], [9.318, 0.576, 5.326], [6.126, 5.204, 13.045], [5.131, 6.697, 5.32], [0.126, 8.195, 11.584], [0.935, 4.932, 9.131], [3.439, 3.56, 11.961], [8.843, 1.992, 5.986], [10.344, 5.91, 5.704], [7.461, 5.685, 8.518], [9.013, 8.357, 5.966], [1.593, 8.544, 7.69], [8.942, 5.805, 10.966], [6.5, 4.325, 5.365], [7.674, 6.292, 10.017], [1.469, 7.968, 12.356], [5.953, 2.95, 5.967], [1.674, 7.91, 9.149], [8.478, 4.632, 11.967], [3.918, 0.04, 8.553], [2.121, 3.995, 9.759], [8.518, 0.538, 16.675], [4.253, 8.989, 8.864], [9.634, 3.344, 5.496], [9.035, 6.769, 6.168], [1.346, 0.962, 8.358], [3.571, 4.327, 10.536], [6.438, 1.584, 9.754], [6.416, 5.857, 5.787], [0.383, 8.354, 9.981], [2.049, 9.017, 6.207], [7.944, 10.012, 10.354], [10.226, 0.905, 8.389], [10.194, 5.154, 10.15], [4.352, 7.884, 7.659], [3.193, 3.701, 6.316], [1.666, 6.34, 8.879], [7.449, 4.244, 13.136], [0.735, 9.336, 5.35], [3.069, 8.443, 9.832], [5.922, 0.017, 11.92], [9.304, 1.963, 7.555], [4.273, 9.038, 14.479], [8.743, 6.346, 7.74], [9.842, 10.011, 7.662], [3.664, 5.897, 10.842], [4.4, 3.028, 5.403], [10.069, 9.696, 11.987], [3.531, 5.275, 6.797], [6.599, 2.858, 12.896], [6.438, 1.827, 15.537], [7.236, 1.981, 5.651], [2.794, 10.474, 6.315], [9.833, 9.723, 6.062], [7.792, 6.409, 5.212], [9.114, 0.277, 11.159], [8.584, 1.02, 12.495], [3.943, 6.858, 6.423], [9.908, 1.058, 9.984], [7.516, 4.09, 8.835], [9.428, 7.12, 11.773], [2.828, 7.73, 5.61], [3.059, 2.506, 7.438], [2.815, 0.906, 7.668], [8.094, 4.135, 14.596], [9.112, 7.967, 17.729], [2.928, 3.317, 15.002], [3.653, 5.575, 14.097], [8.66, 2.169, 17.154], [0.27, 5.506, 21.117], [7.235, 10.222, 17.161], [10.253, 0.302, 13.972], [0.375, 2.068, 17.173], [2.021, 8.17, 20.012], [7.269, 5.507, 21.117], [0.014, 9.132, 14.867], [1.206, 1.445, 13.068], [7.271, 6.759, 19.533], [4.556, 1.694, 13.652], [9.02, 8.17, 20.015], [4.021, 7.939, 15.663], [7.268, 4.035, 19.729], [5.517, 2.919, 20.019], [0.269, 9.285, 19.729], [9.018, 4.359, 21.544], [7.271, 0.254, 21.123], [7.268, 1.508, 19.541], [0.241, 3.738, 16.137], [0.27, 0.253, 21.123], [5.524, 9.607, 21.544], [2.02, 4.356, 21.546], [1.471, 4.99, 15.262], [3.096, 5.283, 16.879], [7.272, 9.288, 19.726], [5.436, 7.827, 17.882], [7.25, 3.645, 16.334], [0.879, 6.739, 15.922], [5.514, 1.551, 21.495], [2.93, 9.843, 14.217], [2.018, 6.799, 21.484], [0.273, 8.427, 16.712], [5.519, 6.802, 21.486], [3.768, 5.506, 21.115], [5.53, 0.745, 16.857], [3.766, 4.033, 19.726], [9.018, 9.605, 21.547], [9.021, 1.549, 21.495], [6.579, 0.962, 13.661], [7.507, 5.263, 17.294], [3.554, 7.136, 17.428], [2.017, 1.546, 21.497], [4.618, 3.725, 13.631], [5.517, 4.361, 21.541], [2.698, 1.28, 14.421], [5.559, 2.699, 17.753], [0.952, 1.129, 15.545], [2.017, 2.916, 20.022], [0.269, 6.758, 19.531], [3.77, 6.759, 19.531], [2.022, 9.604, 21.542], [8.502, 0.59, 15.0], [9.022, 6.8, 21.489], [9.945, 0.019, 17.214], [2.037, 8.341, 17.816], [0.269, 1.506, 19.54], [5.392, 4.223, 15.579], [3.695, 1.274, 16.352], [9.018, 2.918, 20.02], [3.773, 3.346, 16.928], [3.766, 1.507, 19.539], [5.522, 8.17, 20.012], [1.138, 4.964, 13.316], [3.772, 0.254, 21.122], [3.774, 9.286, 19.728], [2.078, 2.816, 17.898], [7.32, 7.195, 17.335], [0.27, 4.033, 19.729], [5.032, 8.716, 11.615], [5.474, 6.528, 14.536], [5.498, 10.049, 14.939], [7.052, 7.322, 15.426], [1.362, 3.275, 12.406], [5.618, 9.26, 9.716], [2.57, 6.32, 12.54], [4.709, 8.089, 13.238]]}, "run_times": ["melt and quench of 2 cells with the learned potential PET-MAD, 64 runs (152 atoms): 3,425 to 6,943 s each on 4 vCPUs (AMD EPYC, Intel Xeon).", "r²SCAN relaxation, 128 runs (152 atoms): 103 to 882 s each on 16 vCPUs (AMD EPYC, Intel Xeon).", "HSE06 single point, 4 runs (152 atoms): 341 to 690 s each on 16 vCPUs (AMD EPYC, Intel Xeon)."]}